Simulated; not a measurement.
{"material": "amorphous Sb₂₃As₁₇P₉Se₅₁", "family": "selector and phase-change alloys", "design": {"base": "Se", "second": "P", "second_percent": 9, "third": "As", "third_percent": 17, "fourth": "Sb", "fourth_percent": 23}, "nominal_atomic_percent": {"As": 17.0, "P": 9.0, "Sb": 23.0, "Se": 51.0}, "method": "One cell of this glass, which learned potentials quenched from the melt and DFT then relaxed. One cell's values scatter about the glass's. The melts were cooled under a load, which was chosen to bring six trial glasses near their measured densities. So fast a quench leaves more disorder than a real glass has, and the composition may really crystallise or unmix. VASP then calculated the cells in r²SCAN+rVV10 at one k-point, without spin. A cell counts as relaxed if no force is over 0.15 eV/Å. A learned potential proposes how the ions follow a strain or a field, and directions in which it slides are pinned. That can leave one cell's modulus a fifth too high. The moduli are Voigt's averages, an upper bound. Neighbours are counted within 0.4 Å of the sum of their covalent radii but not across four-membered rings, and their means are over the atoms. The mean bond length averages each kind of bond's median. The formation energy is from the elements' crystals and molecules, whose runs had their own cutoff and k-meshes, with no correction. The electrons' responses are plain r²SCAN's. The spectrum is of independent electrons on a finer mesh, with the empty bands raised by HSE06's shift. Tauc's line is fitted where α is 100,000 to 400,000 per cm. The index is at 1550 nm, from that spectrum alone. The index leaves out the defects' absorption, below the Tauc gap or under 0.25 eV in r²SCAN. A nearly gapless cell's index can be a fifth from the others'.", "check_against_measurements": {"summary": "Against measurements on chalcogenide films and glasses, this method's mean error, and its root-mean-square error in a change, were: density 3% low and 4% (32 cases, and 1 with no value); Young's modulus 14% low and 20% (32 cases); index 7% high and 11% (18 cases); dielectric constant κ 4% high and 24% (8 cases, and 2 with no value); Tauc gap 22% low and 29% (27 cases). Over amorphous materials of all sorts, they were 1% high and 2% for 50 bond lengths, and 1% high and 13% for 53 coordination numbers. Between like materials the Tauc gap did no better than predicting no change. There were too few cases to judge dielectric constant κ. No formation energy or thermal conductivity was compared.", "properties": {"density": {"bar": "met", "least_change_taken_as_resolved": "10%"}, "Young's modulus": {"bar": "missed, with an error in a change of 20%, against a bar of 13% and 44% for predicting no change", "least_change_taken_as_resolved": "22%"}, "refractive index": {"bar": "missed, with an error in a change of 11%, against a bar of 3.5% and 22% for predicting no change", "least_change_taken_as_resolved": "13%"}, "mean bond length": {"bar": "missed, with an error in a change of 2.7% among films, against a bar of 2% and 22% for predicting no change", "least_change_taken_as_resolved": "4%"}, "mean coordination number": {"bar": "missed, with an error in a change of 13% (15% among films), against a bar of 10% and 69% for predicting no change", "least_change_taken_as_resolved": "17%"}}, "failed": {"Tauc gap, between like materials": "an error in a change of 29%, against a bar of 9% and 24% for predicting no change"}}, "atoms_in_the_cell": {"As": 17, "P": 9, "Sb": 24, "Se": 52}, "density_g_per_cm3": 4.849, "youngs_modulus_gpa": 22.629, "mean_coordination": 2.588, "mean_bond_length_angstrom": 2.537, "formation_energy_ev_per_atom": -0.085, "static_dielectric_constant": 21.279, "refractive_index": 3.299, "tauc_gap_ev": 1.254, "bulk_modulus_gpa": 16.816, "shear_modulus_gpa": 8.869, "electronic_dielectric_constant": 10.658, "hse06_gap_between_levels_at_gamma_ev": 0.77, "failures": [], "structure_from_the_learned_potential": {"cubic_cell_side_angstrom": 14.256, "positions_angstrom": {"As": [[9.683, 7.995, 13.267], [13.17, 5.103, 2.356], [5.131, 4.861, 1.983], [14.05, 9.436, 1.619], [1.98, 2.935, 1.227], [14.236, 6.597, 9.094], [11.301, 9.704, 14.068], [1.017, 6.298, 2.972], [9.404, 4.234, 3.434], [3.712, 8.542, 8.797], [5.369, 5.838, 12.434], [11.735, 8.555, 1.945], [5.889, 10.288, 5.236], [2.735, 1.764, 5.54], [5.647, 14.151, 3.584], [1.19, 5.564, 5.342], [5.896, 8.081, 6.39]], "P": [[4.777, 3.685, 13.269], [12.318, 6.619, 0.722], [3.268, 6.515, 9.846], [1.259, 3.35, 4.526], [5.394, 5.96, 10.072], [0.706, 8.53, 3.613], [3.782, 4.307, 3.796], [3.363, 4.675, 0.427], [3.687, 14.186, 0.2]], "Sb": [[9.527, 7.438, 6.068], [8.32, 11.875, 13.257], [8.104, 3.841, 14.186], [9.46, 1.944, 6.404], [2.365, 9.806, 10.864], [14.026, 5.676, 11.675], [5.367, 0.17, 10.656], [13.692, 11.612, 8.917], [8.657, 11.766, 6.61], [2.093, 12.256, 1.243], [4.881, 7.612, 2.57], [0.0, 1.436, 7.866], [7.769, 3.174, 9.612], [12.309, 10.777, 5.61], [9.522, 7.726, 9.555], [1.794, 1.348, 13.295], [2.466, 10.968, 6.282], [10.937, 1.311, 0.184], [11.467, 4.086, 9.625], [9.183, 14.013, 2.877], [4.688, 10.053, 14.233], [9.159, 13.564, 9.854], [13.496, 11.941, 12.502], [14.163, 14.016, 3.791]], "Se": [[13.292, 9.89, 10.914], [5.358, 3.937, 9.047], [10.379, 12.886, 12.066], [1.957, 5.171, 8.676], [10.938, 2.316, 2.683], [7.466, 1.471, 3.844], [0.097, 13.444, 6.592], [3.424, 2.74, 11.727], [8.496, 0.489, 0.399], [7.33, 1.539, 11.62], [11.133, 1.757, 8.474], [2.12, 11.829, 9.075], [11.421, 8.355, 7.907], [7.028, 6.936, 4.601], [12.9, 11.753, 3.288], [14.129, 3.84, 0.479], [10.175, 11.415, 8.704], [13.564, 3.2, 11.045], [6.889, 12.307, 10.194], [10.308, 13.859, 5.764], [2.368, 13.231, 3.729], [7.282, 1.372, 7.713], [2.028, 8.5, 7.131], [7.738, 5.436, 12.148], [13.611, 2.619, 5.584], [11.101, 6.907, 11.559], [4.927, 1.224, 1.549], [2.371, 6.594, 11.898], [6.636, 8.583, 0.882], [9.86, 10.363, 4.755], [0.017, 7.582, 0.014], [3.932, 10.127, 3.913], [0.085, 13.873, 0.942], [4.863, 2.85, 5.142], [9.075, 5.686, 1.544], [9.05, 5.607, 7.979], [4.87, 11.511, 7.059], [4.872, 9.595, 11.66], [13.039, 5.035, 7.782], [8.375, 9.509, 11.956], [1.836, 12.031, 12.588], [2.99, 8.29, 0.739], [10.409, 3.381, 13.03], [11.006, 5.513, 4.598], [3.549, 6.083, 5.218], [13.308, 13.658, 10.451], [13.19, 8.33, 5.064], [7.681, 9.12, 7.638], [9.741, 11.06, 1.011], [2.583, 1.964, 7.892], [7.002, 12.378, 2.776], [5.062, 13.201, 12.987]]}}, "structure_relaxed_by_dft": {"cubic_cell_side_angstrom": 14.324, "positions_angstrom": {"As": [[9.738, 8.059, 13.313], [13.325, 5.216, 2.392], [5.17, 4.929, 2.04], [14.07, 9.569, 1.662], [2.061, 2.913, 1.281], [14.286, 6.633, 9.213], [11.372, 9.776, 14.106], [1.051, 6.515, 3.056], [9.551, 4.313, 3.454], [3.71, 8.557, 8.886], [5.455, 5.823, 12.569], [11.79, 8.586, 1.921], [5.824, 10.226, 5.282], [2.462, 1.803, 5.331], [5.751, 14.293, 3.579], [1.161, 5.685, 5.399], [5.906, 8.014, 6.447]], "P": [[4.861, 3.632, 13.332], [12.487, 6.678, 0.692], [3.266, 6.53, 9.985], [0.992, 3.469, 4.488], [5.4, 5.964, 10.21], [0.641, 8.733, 3.704], [3.638, 4.427, 3.729], [3.477, 4.642, 0.437], [3.768, 14.216, 0.145]], "Sb": [[9.642, 7.374, 6.104], [8.384, 11.961, 13.328], [8.238, 3.843, 14.254], [9.545, 1.971, 6.453], [2.29, 9.717, 10.969], [14.021, 5.707, 11.815], [5.357, 0.213, 10.615], [13.57, 11.726, 9.093], [8.597, 11.744, 6.641], [2.217, 12.261, 1.245], [5.098, 7.704, 2.483], [0.023, 1.545, 7.891], [7.793, 3.215, 9.658], [12.352, 10.942, 5.685], [9.444, 7.64, 9.575], [1.846, 1.332, 13.419], [2.137, 10.966, 6.607], [11.052, 1.343, 0.219], [11.584, 4.03, 9.696], [9.275, 14.092, 2.909], [4.765, 10.065, 14.226], [9.117, 13.638, 9.873], [13.53, 12.018, 12.679], [0.234, 14.038, 3.966]], "Se": [[13.223, 10.007, 11.017], [5.341, 3.957, 9.177], [10.405, 12.987, 12.082], [1.93, 5.199, 8.801], [11.043, 2.374, 2.731], [7.568, 1.581, 3.771], [0.146, 13.548, 6.672], [3.404, 2.775, 11.829], [8.613, 0.515, 0.397], [7.339, 1.522, 11.622], [11.194, 1.704, 8.535], [1.999, 11.832, 9.165], [11.386, 8.271, 7.958], [7.001, 7.089, 4.473], [13.029, 11.956, 3.394], [0.003, 3.929, 0.508], [10.108, 11.441, 8.742], [13.66, 3.2, 11.164], [6.832, 12.388, 10.136], [10.252, 13.927, 5.778], [2.624, 12.976, 3.806], [7.316, 1.459, 7.729], [1.977, 8.451, 7.239], [7.83, 5.42, 12.186], [13.526, 2.625, 5.587], [11.168, 7.058, 11.562], [5.089, 1.158, 1.435], [2.33, 6.554, 12.038], [6.785, 8.637, 0.777], [9.927, 10.419, 4.834], [0.046, 7.773, 14.296], [4.078, 9.829, 3.689], [0.236, 13.873, 0.995], [4.655, 2.732, 4.831], [9.261, 5.71, 1.518], [9.079, 5.52, 7.95], [4.667, 11.55, 6.917], [4.829, 9.54, 11.665], [13.162, 5.012, 7.859], [8.424, 9.587, 11.996], [1.81, 11.999, 12.647], [3.118, 8.264, 0.742], [10.519, 3.377, 13.072], [11.197, 5.721, 4.486], [3.581, 6.037, 5.329], [13.422, 13.789, 10.632], [13.186, 8.489, 5.124], [7.64, 9.138, 7.692], [9.772, 11.086, 0.996], [2.576, 2.074, 7.675], [7.118, 12.464, 2.895], [5.056, 13.255, 12.908]]}}, "run_times": ["melt and quench on a learned NEP in LAMMPS, and an anneal on PET-MAD-S 1.6, 6 runs (98 to 102 atoms): 790 to 1,196 s each on 4 vCPUs (AMD EPYC, Intel Xeon).", "r²SCAN+rVV10 relaxation in VASP, 6 runs (98 to 102 atoms): 474 to 1,208 s each on 16 vCPUs (AMD EPYC).", "r²SCAN response to a field in VASP, 3 runs (98 to 102 atoms): 988 to 2,747 s each on 16 vCPUs (AMD EPYC, Intel Xeon).", "r²SCAN+rVV10 force constants in VASP, 3 runs (98 to 102 atoms): 450 to 647 s each on 16 vCPUs (AMD EPYC).", "r²SCAN+rVV10 elastic constants in VASP, 6 runs (98 to 102 atoms): 933 to 1,231 s each on 16 vCPUs (AMD EPYC).", "HSE06 levels in VASP, 4 runs (98 to 102 atoms): 139 to 234 s each on 16 vCPUs (AMD EPYC).", "r²SCAN optical spectrum in VASP, 4 runs (98 to 102 atoms): 468 to 942 s each on 16 vCPUs (AMD EPYC).", "r²SCAN response to a field in VASP, with no result: 127 s on 16 vCPUs (AMD EPYC)."]}